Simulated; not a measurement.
{"formula": "WPd6Ga", "space_group": "P4/mmm", "property": "a calculation that gave no result", "of": {"calculation": "magnetocrystalline anisotropy", "settings": {"functional": "r2SCAN", "self-consistent": false}}, "method": {"name": "magnetocrystalline anisotropy, for the crystal as relaxed in r²SCAN", "program": "dft"}, "caution": "The crystal's structure or ground state is in some doubt; see the notes after the results.", "structure": {"cell": {"a": 3.886, "c": 7.825}, "sites": [["W", "1a", 0, 0, 0], ["Pd", "1c", 0.5, 0.5, 0], ["Pd", "1d", 0.5, 0.5, 0.5], ["Pd", "4i", 0, 0.5, 0.2444], ["Ga", "1b", 0, 0, 0.5]], "relaxed_in": "r²SCAN", "starting_structure": "a calculated one from the Alexandria database"}, "ground_state": {"method": "r²SCAN", "program": "dft", "energy_above_hull_meV_per_atom": 69, "magnetic_order": "ferromagnetic", "kind_of_order_is_decided_in_this_method": false}, "notes_on_the_results": {"notes": ["The anisotropy is not settled, since the spins' response to spin–orbit coupling could not be solved.", "The remaining notes are on the crystal's structure and ground state.", "The magnetic order is undecided, since the lowest states are too close to rank with confidence. DFT often gives a metal weak moments that the real one lacks, so this one's may not be real.", "The moments vanish in a run with spin–orbit coupling, so the magnetic order that is given may exist only without it."]}, "run_times": {"this_calculation": ["r²SCAN single point with force-theorem magnetic anisotropy, stopped by an error (8 atoms, 432 k-points, spin-polarised): 31 s on 16 vCPUs (Intel Xeon)."]}}